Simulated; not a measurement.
{"formula": "ScZrPd2Zn2", "space_group": "P-3m1", "property": "Bader charges", "method": {"name": "r²SCAN, with Bader's analysis of the density", "program": "our DFT code", "known_error": "In our tests on over 100 crystals, our DFT code's and VASP's mean charges of an element differed by 0.01 e in the median, and by about 0.3 e at most, in perchlorates, where our DFT code's match a calculation with all the electrons."}, "notes": ["A Bader charge is not an oxidation state: in a salt it's usually smaller, and in an alloy it also counts how the atoms share the space.", "Our own script averages the atoms' charges, and gives any maximum of the density on a bond between two like atoms of a non-metal or metalloid to those atoms.", "Electrons between the atoms, as in an electride, count as an atom's unless the density has a maximum there."], "structure": {"cell": {"a": 4.424, "c": 5.97}, "sites": [["Sc", "1a", 0, 0, 0], ["Zr", "1b", 0, 0, 0.5], ["Pd", "2d", "1/3", "2/3", 0.2503], ["Zn", "2d", "1/3", "2/3", 0.7515]], "relaxed_in": "r²SCAN", "starting_structure": "a calculated one from the Alexandria database"}, "values": {"mean_charges_e": {"Sc": 1.52, "Zr": 1.48, "Pd": -1.29, "Zn": -0.21}, "mean_basin_volumes_Å3": {"Sc": 11.1, "Zr": 14.8, "Pd": 22.2, "Zn": 15.4}}, "ground_state": {"method": "r²SCAN", "program": "our DFT code", "energy_above_hull_meV_per_atom": 58, "magnetic_order": "none"}, "run_times": {"this_property": ["Our DFT code, r²SCAN single point with Bader charges (6 atoms, 972 k-points): 20 s on 4 vCPUs (AMD EPYC)."]}}